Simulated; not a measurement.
{"formula": "CrO2F2", "space_group": "P2_1/c", "property": "dielectric response", "method": {"name": "r²SCAN perturbation theory for the field, and r²SCAN+rVV10 finite displacements for the vibrations, at 0 K", "program": "dft", "known_error": "In our tests against measurements, in r²SCAN, electronic permittivities under 5, in transition metals' compounds, were typically 10% off (4 crystals), and static ones under 20 were 4% off (85, mostly measured at room temperature)."}, "notes": ["The indices and the reflectance, at normal incidence, hold well below the gap and above the vibrations, and the polarisability is by Clausius and Mossotti's relation. A single permittivity is a mean over directions, and the single index and the reflectance follow from the mean electronic permittivity. The principal indices are listed lowest first, and the birefringence is their spread.", "Tensors have x along a and y in the plane of a and b, and a Born tensor is that of the atom at its site's listed position, with a row for each direction of the field. An element's sites are numbered in the structure's order.", "The listed frequencies are harmonic, at Γ and transverse, with each degenerate set given once. Stability away from Γ wasn't calculated.", "The remaining notes are on the crystal's structure and ground state.", "In a chromate or an alkali metal's vanadate, the gap in r²SCAN+rVV10 can be too wide, as four were by 15 to 23% in our tests."], "caution": "The crystal's structure or ground state is in some doubt; see the notes after the results.", "values": {"static_permittivity": 5.28, "electronic_permittivity": 3.03, "ionic_permittivity": 2.25, "refractive_index": 1.74, "principal_refractive_indices": [1.699, 1.743, 1.778], "birefringence": 0.079, "reflectance_below_the_gap": 0.073, "electronic_polarisability_Å3_per_formula_unit": 5.89, "static_permittivity_tensor": [[3.93, 0, -0.43], [0, 4.94, 0], [-0.43, 0, 6.97]], "electronic_permittivity_tensor": [[2.97, 0, -0.13], [0, 3.04, 0], [-0.13, 0, 3.08]], "born_charges_e": [{"site": "Cr", "mean": 3.36, "tensor": [[2.9, 0.03, -0.17], [-0.05, 3.27, -0.25], [-0.23, 0.27, 3.92]]}, {"site": "O1", "mean": -0.63, "tensor": [[-0.27, 0.36, -0.18], [0.36, -1.1, 0.33], [-0.15, 0.38, -0.52]]}, {"site": "O2", "mean": -0.71, "tensor": [[-0.88, -0.58, 0.37], [-0.61, -0.69, 0.2], [0.34, 0.31, -0.56]]}, {"site": "F1", "mean": -1.01, "tensor": [[-0.74, 0.32, -0.57], [0.33, -0.84, 0.64], [-0.59, 0.6, -1.45]]}, {"site": "F2", "mean": -1.02, "tensor": [[-1.02, 0.18, 0.56], [0.09, -0.65, -0.46], [0.62, -0.37, -1.39]]}], "infrared_active_frequencies_cm-1": [81, 91, 111, 131, 137, 162, 177, 201, 211, 260, 286, 288, 317, 323, 350, 358, 359, 456, 465, 587, 601, 654, 671, 1066, 1074, 1080, 1085], "permittivity_that_each_adds": [0.51, 0.09, 0.09, 0.1, 0.19, 0.0, 0.16, 0.0, 0.03, 0.08, 0.03, 0.25, 0.0, 0.05, 0.01, 0.01, 0.03, 0.0, 0.0, 0.2, 0.01, 0.2, 0.07, 0.05, 0.03, 0.02, 0.03], "other_optical_frequencies_cm-1": [54, 73, 86, 97, 105, 133, 135, 160, 176, 182, 236, 236, 249, 260, 294, 350, 357, 363, 408, 412, 450, 468, 584, 591, 649, 698, 1069, 1072, 1088, 1091], "highest_polar_longitudinal_frequency_cm-1": 1113}, "structure": {"cell": {"a": 5.717, "b": 4.853, "c": 8.823, "beta": 93.06}, "sites": [["Cr", "4e", 0.1924, 0.0574, 0.3749], ["O", "4e", 0.305, 0.1755, 0.9409], ["O", "4e", 0.3969, 0.6126, 0.8134], ["F", "4e", 0.0457, 0.1759, 0.2056], ["F", "4e", 0.1527, 0.6398, 0.0474]], "relaxed_in": "r²SCAN+rVV10", "starting_structure": "a measured one from the Crystallography Open Database"}, "ground_state": {"method": "r²SCAN+rVV10", "program": "dft", "energy_above_hull_meV_per_atom": 115, "magnetic_order": "none"}, "notes_on_the_results": {"notes": ["Light that passes straight through the layers has indices of 1.743 and 1.758, which differ by 0.015.", "For a field straight across the layers the static permittivity is 3.89. Of the 2.25 that the ions add to the mean permittivity, 0.51 comes from the vibration at 81 cm⁻¹ (kinetic energy 46% Cr, 32% O and 21% F), 0.25 from that at 288 cm⁻¹ (54% F, 33% O and 13% Cr) and 0.20 from that at 654 cm⁻¹ (72% F and 26% Cr). The polar vibrations' mean frequency, weighted by what each adds and taken over inverse squares, is 135 cm⁻¹.", "The lowest optical vibration's kinetic energy is 49% O, 29% Cr and 22% F, and the highest one's 79% O and 21% Cr.", "The structure's symmetry forbids piezoelectricity.", "The remaining notes are on the crystal's structure and ground state.", "Started from a learned potential's guess instead, DFT relaxes the crystal into another form, with space group P2_1/c and 13.88 Å³ per atom, which is 10 meV per atom lower, and which the energy above the hull doesn't count."]}, "run_times": {"this_property": ["r²SCAN+rVV10 finite-difference Γ-point phonons with their ground state (20 atoms, 64 k-points): 2.2 min on 16 vCPUs (AMD EPYC).", "r²SCAN DFPT permittivity and Born charges with their ground state (20 atoms, 64 k-points, 64-point k-mesh for the density and further k-points of its own for the field's response): 16 s on 16 vCPUs (AMD EPYC).", "Together these used 39 vCPU-minutes."]}}